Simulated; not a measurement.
{"formula": "K3CeNp3S8", "space_group": "R-3m", "property": "altermagnetism and spin splitting", "method": {"name": "r²SCAN+rVV10", "program": "dft", "known_error": "Its classing of a given order agreed with a second analysis for all 137 antiferromagnets in our tests, so it is as sure as the calculated order and structure."}, "notes": ["The values leave out spin–orbit coupling.", "The remaining notes are on the crystal's structure and ground state.", "r²SCAN leaves the 4f electron of trivalent Ce at the Fermi level, which can make an insulator a metal. A partly filled 4f shell has several states in r²SCAN, and a calculation can end in one that is up to 0.1 eV per atom above the lowest.", "A partly filled 5f shell has several states in r²SCAN, and a calculation can end in one that is up to 0.1 eV per atom above the lowest, with another gap and another ranking of the magnetic orders.", "The moments on neptunium are the spins alone, without the orbital moment, which opposes the spin and is usually as large or larger. The real moments on neptunium, and their order, may be quite different, or they may vanish.", "r²SCAN+rVV10 can give a metal moments that are too large, or that the real one lacks, and can choose the wrong order."], "values": {"is_altermagnet": false, "largest_spin_moment_within_a_sphere_μB": 3.48}, "structure": {"cell": {"a": 8.216, "c": 21.888}, "sites": [["K", "9d", 0.5, 0, 0.5], ["Ce", "3a", 0, 0, 0], ["Np", "9e", 0.5, 0, 0], ["S", "6c", 0, 0, 0.2651], ["S", "18h", 0.1658, 0.8342, 0.5993]], "relaxed_in": "r²SCAN+rVV10", "starting_structure": "a calculated one from the Alexandria database"}, "ground_state": {"method": "r²SCAN+rVV10", "program": "dft", "energy_above_hull_meV_per_atom": 25, "magnetic_order": "antiferromagnetic"}, "notes_on_the_results": {"notes": ["In the calculated order, Np spins are parallel out to 7.12 Å, and opposed in all of the Np–Np pairs at 7.67 Å and in none at 8.22 Å. In the calculated order, Ce spins are parallel out to 8.22 Å, and opposed in all of the Ce–Ce pairs at 8.70 Å and in all at 11.97 Å. The real crystal's pattern can be another.", "It isn't an altermagnet, since a translation takes one spin's atoms to the other's, which makes the two spins' bands the same at every k-point. None of the orders that were searched is one.", "The remaining notes are on the crystal's structure and ground state.", "The ground state's Fermi level lies about 0.2 eV below a gap of about 0.5 eV, with 2 holes between them for every 30 atoms. r²SCAN puts the filled 5f levels of neptunium too high and the empty ones too low, which can close a gap."]}}